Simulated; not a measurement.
{"formula": "Li3ReH6", "space_group": "Cmc2_1", "property": "refractive index and optical absorption", "method": {"name": "r²SCAN by independent particles, moved to HSE06's gap, without excitons, local fields, phonons or spin–orbit coupling", "program": "dft", "known_error": "In our tests on 54 crystals with direct gaps over 1.2 eV, it missed the refractive index measured below the gap by 3% on average, while Abbe numbers were about a quarter too high, and absorption near the edge was often only half the measured."}, "notes": ["If p, d or f levels of Re form a band edge, spin–orbit coupling mixes them, which can brighten a weak or forbidden transition, though not one that parity forbids, and can shrink the spread between polarisations.", "The onsets share the error of HSE06's gap. In our tests on 150 semiconductors to which it gave 1 to 4 eV, HSE06 missed the measured gap by 0.3 eV on average, and was up to about 1 eV too narrow in ionic ones.", "The remaining notes are on the crystal's structure and ground state.", "The gap in r²SCAN is typically 20 to 30% too narrow, by our tests."], "caution": "Some of these results are doubtful; see the notes after them.", "values": {"refractive_index_at_long_wavelengths": 2.21, "electronic_permittivity": 4.88, "refractive_index_at_589_nm": 2.33, "refractive_index_at_589_nm_by_polarisation": {"along a": 2.28, "along b": 2.31, "along c": 2.39}, "birefringence_at_long_wavelengths": 0.066, "birefringence_at_589_nm": 0.103, "abbe_number": null, "onset_of_direct_absorption_at_1_per_μm_eV": 3.02, "onset_above_band_gap_eV": 0.49, "onset_of_direct_absorption_at_10_per_μm_eV": 3.16, "direct_absorption_at_589_nm_per_μm": 0, "efficiency_of_an_ideal_solar_cell_0.5_μm_thick_by_direct_absorption_percent": 4.8}, "structure": {"cell": {"a": 8.83, "b": 7.142, "c": 4.927}, "sites": [["Li", "4a", 0, 0.0337, 0], ["Li", "8b", 0.1783, 0.3432, 0.1084], ["Re", "4a", 0, 0.3298, 0.5817], ["H", "4a", 0, 0.1946, 0.2925], ["H", "4a", 0, 0.4407, 0.9182], ["H", "8b", 0.1108, 0.1666, 0.7394], ["H", "8b", 0.1889, 0.3856, 0.5369]], "relaxed_in": "r²SCAN", "starting_structure": "a calculated one from the Alexandria database"}, "ground_state": {"method": "r²SCAN", "program": "dft", "energy_above_hull_meV_per_atom": 27, "magnetic_order": "none"}, "notes_on_the_results": {"notes": ["Every transition is moved up by 0.73 eV, which makes the least direct gap 2.69 eV, as in HSE06. The band gap in HSE06 is 2.53 eV, and without phonons nothing is absorbed between the two.", "The transition across r²SCAN's least direct gap, at Γ, is weak: its Kane energy 2|p|²/m is 0.04 eV, as a mean over polarisations (0.12 along a, 0.00 along b and 0.00 along c). The first transition at that point whose mean Kane energy is 1 eV or more lies 2.94 eV higher.", "Direct absorption that is under 1 per μm, but can still matter in a thick piece, begins at the least direct gap of 2.69 eV.", "Some polarisation reaches 1 per μm at 2.85 eV, and at 3.05 eV all of them do, a spread of 0.20 eV. By axis, it is first reached at 2.85 eV along a, 3.05 eV along b and 3.01 eV along c.", "Up to 10 eV, the mean ε₂, smoothed by 0.1 eV, has peaks of 2.6 at 3.5 eV, 2.8 at 4.8 eV and 8.3 at 7.4 eV.", "The mean index rises by 0.1177 from 656 to 486 nm, for an Abbe number of 11.3, which doesn't count, since the crystal absorbs at or near those wavelengths.", "Sunlight (AM1.5G) offers 5.8 mA/cm² above the band gap of 2.53 eV, of which a film 500 nm thick on a mirror, with no reflection at its front, absorbs 2.4 by direct transitions. With only the radiative loss of a perfect absorber with that gap, a film's efficiency would be 4.8%.", "Spin–orbit coupling, which is left out, narrows the least direct gap by 0.07 eV, and may move the onsets by as much."]}, "run_times": {"this_property": ["HSE06 single point with band energies (20 atoms, 75 k-points, bands at 5 k-points): 15 s on 16 vCPUs (AMD EPYC).", "r²SCAN single point with independent-particle optics (20 atoms, 96 k-points, 48-point k-mesh for the optics, 83 bands, k·p interpolation between the k-points): 44 s on 4 vCPUs (AMD EPYC).", "r²SCAN single point with independent-particle optics (20 atoms, 96 k-points, 1 k-point for the optics, 36 empty bands): 14 s on 4 vCPUs (AMD EPYC).", "Together these used 7.9 vCPU-minutes."]}}